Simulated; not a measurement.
{"material": "amorphous SiO₂/largely crystalline HfO₂ with an oxide layer of 75% V and 25% Dy", "family": "dipole layers between amorphous silica and largely crystalline hafnia", "design": {"dopant": "V", "codopant": "Dy", "share": 25}, "added_cations_1e14_per_cm2": {"Dy": 1.81, "V": 5.44}, "method": "Learned potentials made this structure. NEP89 quenched the two films, and PET-MAD relaxed them, and then, with every mass set to 25 u, melted the middle of the stack at 5000 K, held it at 3200 K for 4.5 ps, cooled it to 1400 K in 9 ps and then to 100 K, and relaxed it. r²SCAN in our DFT code at 500 eV (PAW, Γ point, dipole correction) then relaxed it for up to 12 steps, towards 0.12 eV/Å. Atoms tagged 0 stayed where the potentials put them, and those tagged 2 moved as one body. The undoped stacks' and crystalline oxides' values were calculated beforehand in our DFT code, with the same PAW files. A threshold shift is the vacuum step of a blank, which is the same stack with a layer of HfO₂, less this stack's. The learned potential is poor for open 4f shells, so it melted Y in place of Dy, and only the DFT relaxation tells the two apart. There Dy is trivalent, with its 4f electrons held in the core, so their levels are left out of the gap.", "check_against_measurements": "This method missed its check: for six elements, differences between mean shifts were 0.32 V off, where 0.25 was allowed and predicting no change gives 0.44. That supports a large change's direction, and not its size. The other quantities are unchecked. Measured with Dy alone, in other stacks: about −0.25 V from a 1 nm cap, of which an unknown share reached the interface (Van Elshocht et al., Journal of Vacuum Science and Technology B 27, 209, 2009). No measured shift was compared for V.", "limits": "There is no silicon channel, gate metal or fixed charge, and the layer was put at the interface by hand. The potentials have no explicit long-range electrostatics. PET-MAD's energies favour large dipoles more than r²SCAN's do, so it probably exaggerates differences between layers. The slab's free faces can set its gap. The melt's height is fixed by an assumed volume for each oxide, which the added thickness mostly repeats.", "note": "This is one small glass. Its step scatters from glass to glass by 0.6 to 1.2 V, depending on the layer, so only the mean of many is a prediction. A state's shares are as our DFT code divides it among the atoms, and another division would give other shares.", "caution": "Some of these results are doubtful; see the notes after them.", "zero_of_the_shifts": "The blank only adds HfO₂ to HfO₂, which should shift nothing, yet its vacuum step lies 0.26 ± 0.05 V from that of the stack with no layer, for an unknown cause. So the zero of these shifts is unsure by about that much, and those from the blank were mostly more negative than the measured ones. This layer's mean shift is negative from the blank and positive from the stack with no layer, so the calculation doesn't show which way it moves a threshold.", "threshold_shift_of_all_cells_V": {"mean": -0.246, "standard_error": 0.07, "cells": 124, "mean_from_the_stack_with_no_layer": 0.017}, "r2SCAN": {"vacuum_step_hafnia_less_silica_eV": -0.97, "slab_gap_eV": 1.961, "highest_filled_state_shares": {"Si": 0.0, "O": 0.95, "Hf": 0.04, "Dy": 0.0, "V": 0.0}, "lowest_empty_state_shares": {"Si": 0.01, "O": 0.27, "Hf": 0.02, "Dy": 0.0, "V": 0.71}, "threshold_shift_V": -0.558, "largest_force_left_eV_per_angstrom": 0.099, "dopants": {"Dy": {"effective_coordination_number": 5.49, "oxygen_bond_angstrom": 2.24, "share_of_its_oxygens_on_Si": 0.15, "share_of_its_oxygens_on_Hf": 0.62}, "V": {"effective_coordination_number": 3.86, "oxygen_bond_angstrom": 1.715, "share_of_its_oxygens_on_Si": 0.14, "share_of_its_oxygens_on_Hf": 0.55}}, "Si_O_Si_bridges": 45, "oxygens_on_one_Si": 6, "O_O_bonds": 0}, "structure_from_the_learned_potentials": {"cell_angstrom": [10.5, 10.5, 30.0], "elements": "Si O O O O O O O O O Si O Si O O Si Si Si O O O O Si O O O O O Si O O Si O O O Si Si O O O O O O O O Si O Si O O Si Si Si O Si Si Si Si O O Si O O Si O O O Si O O Si O O O Hf Hf Hf O O Hf Hf O O O O Hf O O O Hf O O Hf O O O Hf O O Hf Hf Hf O Hf O O O O Hf O Hf O O O Hf Hf O O O O Hf O Hf O Hf O O O O Hf O O O O O O O Hf O O O O Hf Hf O O O Dy O O O O O O V O V V O O V Dy O O O O O V O V", "tags": "10111111100010110000100100100100111111000100100010111111100011001100011121121111111122221112121212122121122122222111212221212212122211211121122211111111111111111111111111", "positions_angstrom": [[6.555, 4.041, 11.583], [1.604, 3.578, 8.714], [9.074, 1.692, 9.557], [0.431, 3.058, 10.941], [7.345, 5.41, 12.098], [8.112, 9.754, 9.991], [7.196, 0.273, 12.271], [5.938, 4.554, 10.163], [5.55, 9.425, 10.674], [5.848, 6.997, 9.077], [1.526, 3.075, 7.181], [8.261, 9.441, 5.45], [8.197, 1.54, 12.475], [1.726, 1.472, 7.116], [9.724, 6.848, 11.964], [0.327, 8.086, 11.897], [8.939, 3.014, 6.096], [4.393, 4.19, 7.123], [9.164, 0.213, 7.573], [5.529, 4.785, 6.065], [4.526, 1.257, 10.413], [5.599, 0.946, 6.279], [9.341, 0.075, 5.956], [10.429, 9.11, 13.051], [7.541, 5.536, 7.635], [2.897, 3.779, 6.518], [3.141, 7.235, 15.434], [0.413, 10.182, 5.694], [8.28, 0.438, 8.894], [1.876, 7.576, 12.079], [4.138, 5.215, 8.356], [7.196, 8.347, 6.082], [1.566, 5.377, 10.805], [7.396, 8.085, 11.915], [0.957, 0.683, 9.94], [10.317, 1.617, 10.584], [1.431, 9.664, 9.579], [5.249, 3.215, 12.24], [1.435, 9.415, 7.934], [3.192, 10.084, 6.046], [8.231, 4.339, 5.393], [9.67, 1.106, 11.972], [5.116, 2.912, 7.819], [6.744, 0.899, 8.609], [8.296, 6.647, 9.872], [7.1, 5.345, 6.075], [7.702, 2.66, 7.12], [7.386, 6.855, 8.578], [2.937, 9.567, 10.19], [7.171, 6.848, 5.395], [1.659, 3.862, 10.286], [4.938, 5.761, 9.668], [4.053, 2.331, 11.52], [3.073, 1.458, 12.523], [4.389, 10.219, 9.884], [8.184, 6.71, 11.498], [7.063, 9.51, 11.23], [1.708, 10.411, 6.677], [7.702, 8.119, 7.612], [9.097, 1.572, 5.305], [2.121, 6.165, 14.737], [2.749, 5.553, 13.328], [4.488, 10.1, 8.275], [6.295, 1.896, 7.417], [0.407, 8.68, 10.348], [6.547, 3.141, 15.828], [5.653, 8.899, 6.1], [4.717, 10.113, 6.666], [10.487, 3.394, 6.607], [7.676, 2.868, 11.691], [2.596, 6.172, 11.79], [4.001, 6.238, 10.926], [4.724, 5.969, 24.695], [1.116, 5.84, 21.05], [5.105, 5.986, 19.241], [6.163, 9.472, 23.169], [5.208, 2.608, 19.394], [3.814, 4.209, 18.89], [0.806, 7.605, 19.279], [7.94, 0.623, 20.27], [2.456, 7.571, 20.543], [8.56, 7.118, 18.676], [4.792, 0.644, 19.702], [6.392, 5.872, 20.956], [2.282, 5.971, 24.644], [0.912, 2.471, 23.163], [9.975, 9.47, 24.695], [5.048, 0.722, 22.877], [1.63, 0.65, 19.137], [2.942, 8.3, 17.053], [6.356, 2.629, 21.066], [10.297, 7.721, 22.881], [0.271, 9.605, 19.152], [5.049, 7.72, 22.882], [9.774, 0.247, 15.674], [10.298, 4.222, 22.879], [10.214, 5.937, 19.476], [2.282, 2.471, 24.637], [7.209, 2.035, 18.714], [8.828, 4.219, 24.272], [6.166, 2.47, 23.174], [7.817, 4.092, 20.626], [9.975, 5.97, 24.695], [7.634, 7.775, 20.597], [6.075, 6.639, 17.334], [5.048, 4.219, 22.881], [2.324, 0.718, 22.681], [6.572, 9.569, 21.077], [0.914, 5.972, 23.169], [2.282, 9.474, 24.642], [3.576, 4.218, 24.269], [7.533, 2.473, 24.651], [7.576, 4.216, 22.688], [3.846, 2.072, 14.895], [2.516, 4.202, 20.625], [7.79, 3.49, 17.417], [7.576, 0.726, 22.688], [1.135, 2.704, 20.994], [7.575, 7.72, 22.687], [4.723, 9.47, 24.693], [3.576, 0.719, 24.267], [4.487, 9.446, 17.589], [6.162, 5.969, 23.171], [3.702, 5.957, 20.795], [3.577, 7.719, 24.27], [7.533, 9.474, 24.642], [8.933, 2.36, 20.755], [2.326, 4.222, 22.683], [1.278, 9.462, 21.016], [8.828, 7.72, 24.271], [9.976, 2.469, 24.692], [10.297, 0.72, 22.877], [6.432, 4.376, 18.891], [8.274, 7.982, 15.977], [4.724, 2.468, 24.695], [1.31, 4.592, 18.81], [1.09, 9.027, 17.176], [2.89, 0.514, 20.655], [7.533, 5.972, 24.644], [9.14, 4.214, 18.926], [5.85, 7.838, 19.512], [2.326, 7.72, 22.687], [0.913, 9.471, 23.167], [8.829, 0.72, 24.272], [4.771, 1.99, 17.441], [6.896, 10.033, 18.623], [3.11, 3.402, 10.806], [10.26, 8.609, 15.125], [3.319, 7.03, 18.513], [0.668, 6.782, 14.65], [2.387, 10.28, 14.692], [2.029, 2.697, 17.222], [9.054, 9.242, 20.407], [8.452, 1.947, 14.045], [4.879, 2.89, 16.065], [9.499, 2.675, 16.631], [7.733, 6.837, 17.081], [5.385, 9.553, 19.067], [3.701, 9.14, 20.326], [8.296, 5.314, 16.602], [2.477, 1.292, 14.167], [0.092, 2.405, 19.123], [8.913, 5.941, 20.929], [1.874, 5.001, 15.945], [9.476, 0.59, 18.833], [0.894, 2.082, 14.484], [3.649, 2.494, 20.749], [2.471, 4.221, 17.379], [4.186, 4.376, 16.462], [9.788, 1.775, 15.178]]}, "structure_after_r2SCAN": {"cell_angstrom": [10.5, 10.5, 30.0], "elements": "Si O O O O O O O O O Si O Si O O Si Si Si O O O O Si O O O O O Si O O Si O O O Si Si O O O O O O O O Si O Si O O Si Si Si O Si Si Si Si O O Si O O Si O O O Si O O Si O O O Hf Hf Hf O O Hf Hf O O O O Hf O O O Hf O O Hf O O O Hf O O Hf Hf Hf O Hf O O O O Hf O Hf O O O Hf Hf O O O O Hf O Hf O Hf O O O O Hf O O O O O O O Hf O O O O Hf Hf O O O Dy O O O O O O V O V V O O V Dy O O O O O V O V", "tags": "10111111100010110000100100100100111111000100100010111111100011001100011121121111111122221112121212122121122122222111212221212212122211211121122211111111111111111111111111", "positions_angstrom": [[6.634, 4.031, 11.546], [1.604, 3.578, 8.714], [9.09, 1.697, 9.541], [0.468, 3.023, 10.947], [7.411, 5.398, 12.071], [8.131, 9.755, 9.988], [7.248, 0.262, 12.296], [6.017, 4.542, 10.121], [5.581, 9.424, 10.693], [5.848, 6.997, 9.077], [1.526, 3.075, 7.181], [8.261, 9.441, 5.45], [8.279, 1.514, 12.467], [1.726, 1.472, 7.116], [9.785, 6.843, 11.938], [0.414, 8.053, 11.863], [8.939, 3.014, 6.096], [4.393, 4.19, 7.123], [9.164, 0.213, 7.573], [5.529, 4.785, 6.065], [4.618, 1.269, 10.337], [5.599, 0.946, 6.279], [9.341, 0.075, 5.956], [10.58, 9.096, 13.016], [7.541, 5.536, 7.635], [2.897, 3.779, 6.518], [3.386, 7.159, 15.273], [0.413, 10.182, 5.694], [8.28, 0.438, 8.894], [1.956, 7.528, 12.042], [4.138, 5.215, 8.356], [7.196, 8.347, 6.082], [1.61, 5.35, 10.773], [7.452, 8.08, 11.909], [0.99, 0.678, 9.898], [10.346, 1.595, 10.548], [1.474, 9.66, 9.568], [5.316, 3.215, 12.183], [1.435, 9.415, 7.934], [3.192, 10.084, 6.046], [8.231, 4.339, 5.393], [9.717, 1.03, 11.916], [5.116, 2.912, 7.819], [6.744, 0.899, 8.609], [8.321, 6.656, 9.857], [7.1, 5.345, 6.075], [7.702, 2.66, 7.12], [7.386, 6.855, 8.578], [2.974, 9.58, 10.196], [7.171, 6.848, 5.395], [1.689, 3.828, 10.283], [4.981, 5.731, 9.646], [4.14, 2.316, 11.46], [3.225, 1.364, 12.449], [4.432, 10.215, 9.88], [8.242, 6.71, 11.484], [7.1, 9.509, 11.24], [1.708, 10.411, 6.677], [7.702, 8.119, 7.612], [9.097, 1.572, 5.305], [2.311, 6.1, 14.656], [2.858, 5.462, 13.239], [4.488, 10.1, 8.275], [6.295, 1.896, 7.417], [0.468, 8.652, 10.325], [6.876, 3.179, 15.647], [5.653, 8.899, 6.1], [4.717, 10.113, 6.666], [10.487, 3.394, 6.607], [7.745, 2.848, 11.697], [2.663, 6.124, 11.743], [4.067, 6.199, 10.904], [5.129, 5.96, 24.501], [1.502, 5.832, 20.858], [5.466, 5.987, 19.044], [6.568, 9.463, 22.974], [5.581, 2.592, 19.205], [4.171, 4.2, 18.685], [1.152, 7.6, 19.111], [8.32, 0.623, 20.069], [2.829, 7.57, 20.351], [8.898, 7.082, 18.469], [5.158, 0.636, 19.486], [6.776, 5.87, 20.755], [2.687, 5.962, 24.45], [1.317, 2.462, 22.969], [10.379, 9.462, 24.501], [5.453, 0.713, 22.683], [2.012, 0.638, 18.944], [3.294, 8.307, 16.841], [6.752, 2.61, 20.864], [10.702, 7.712, 22.686], [0.648, 9.605, 18.976], [5.454, 7.711, 22.688], [10.045, 0.248, 15.617], [10.703, 4.213, 22.685], [10.586, 5.93, 19.302], [2.687, 2.462, 24.442], [7.574, 2.027, 18.505], [9.233, 4.21, 24.078], [6.57, 2.462, 22.979], [8.197, 4.094, 20.441], [10.379, 5.961, 24.501], [8.003, 7.768, 20.4], [6.384, 6.59, 17.123], [5.453, 4.21, 22.687], [2.729, 0.709, 22.487], [6.949, 9.564, 20.867], [1.318, 5.962, 22.975], [2.687, 9.465, 24.448], [3.981, 4.209, 24.075], [7.938, 2.464, 24.457], [7.981, 4.207, 22.494], [4.15, 2.011, 14.748], [2.892, 4.189, 20.443], [8.127, 3.514, 17.237], [7.981, 0.717, 22.494], [1.525, 2.687, 20.798], [7.98, 7.711, 22.493], [5.128, 9.461, 24.498], [3.981, 0.71, 24.073], [4.865, 9.414, 17.389], [6.567, 5.96, 22.977], [4.082, 5.957, 20.59], [3.982, 7.71, 24.076], [7.938, 9.465, 24.448], [9.32, 2.357, 20.543], [2.731, 4.213, 22.488], [1.668, 9.462, 20.827], [9.232, 7.711, 24.077], [10.381, 2.46, 24.498], [10.702, 0.711, 22.683], [6.788, 4.367, 18.71], [8.537, 7.987, 15.795], [5.128, 2.459, 24.501], [1.659, 4.564, 18.645], [1.437, 9.003, 17.02], [3.272, 0.508, 20.459], [7.938, 5.963, 24.45], [9.493, 4.219, 18.739], [6.237, 7.825, 19.293], [2.73, 7.711, 22.492], [1.318, 9.462, 22.973], [9.233, 0.711, 24.077], [5.131, 2.003, 17.25], [7.268, 10.026, 18.408], [3.144, 3.36, 10.785], [10.531, 8.61, 15.076], [3.652, 7.04, 18.304], [0.863, 6.731, 14.633], [2.68, 10.208, 14.654], [2.375, 2.643, 17.097], [9.424, 9.222, 20.201], [8.655, 1.919, 14.012], [5.214, 2.89, 15.866], [9.857, 2.691, 16.494], [8.042, 6.816, 16.891], [5.764, 9.545, 18.864], [4.086, 9.126, 20.136], [8.649, 5.319, 16.388], [2.752, 1.224, 14.118], [0.455, 2.404, 18.929], [9.3, 5.946, 20.754], [2.128, 4.911, 15.825], [9.849, 0.58, 18.648], [1.172, 2.027, 14.372], [4.044, 2.492, 20.565], [2.812, 4.174, 17.234], [4.486, 4.357, 16.25], [10.062, 1.755, 15.063]]}, "notes_on_the_results": {"known_limit": "Where our DFT code holds a lanthanide's 4f shell in the core, it uses pslibrary's PAW files with an added f projector. That projector was set by agreement with VASP, so a repeat in VASP isn't wholly independent. "}, "run_times": ["melt and quench of 2 cells with the learned potential PET-MAD, 64 runs (170 atoms): 2,067 to 5,485 s each on 4 vCPUs (AMD EPYC, Intel Xeon).", "r²SCAN relaxation in our DFT code, 127 runs (170 atoms): 118 to 1,572 s each on 16 vCPUs (AMD EPYC, Intel Xeon).", "HSE06 single point in our DFT code, 4 runs (170 atoms): 917 to 1,765 s each on 16 vCPUs (AMD EPYC, Intel Xeon)."]}